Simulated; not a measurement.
{"formula": "Sr8CoFe7O24", "space_group": "Pm-3m", "property": "magnetic ground state among collinear orders", "method": {"name": "r²SCAN+U (U = 2.3 eV on Co and 2.5 eV on Fe)", "program": "dft", "known_error": "On oxides and halides with a U in our tests, it told rightly whether a magnet has a net moment or is an antiferromagnet in 158 of 184, missed measured ordered moments by 0.3 μB on average, and gave an order to 10 of 11 that really have none. Its competing phases and elements may have used any of our builds. Put on one zero, their energies agreed within 0.13 meV per atom in nine of ten, but about one magnetic run in fifty ended in another state."}, "notes": ["The moments are spins alone, and a site's is that within a sphere whose radius is about 0.4 of its atom's shortest bond.", "A label such as Fe1 counts that element's sites, in the structure's order.", "The polarisation is averaged over about 0.1 eV."], "caution": "Some of these results are doubtful; see the notes after them.", "values": {"magnetic_order": "ferromagnetic", "kind_of_order_is_decided_in_this_method": true, "net_moment_μB_per_formula_unit": 31.0, "magnetisation_T": 0.79, "site_moments_μB": {"Co": 2.69, "Fe1": 3.49, "Fe2": 3.49, "Fe3": 3.43, "O1": 0.09, "O2": 0.06, "O3": 0.06}, "spin_polarisation_at_fermi_level_percent": 92, "whole_band_gap_of_the_insulating_spin_eV": 0.39, "list_of_orders": [{"order": "parallel spins", "energy_meV_per_magnetic_atom": 0}, {"order": "spins opposed in 1/6 of the Co–Fe3 pairs at 3.85 Å, 1/6 of the Fe1–Fe2 pairs at 3.85 Å and 1/6 of the Fe2–Fe3 pairs at 3.85 Å", "energy_meV_per_magnetic_atom": 23}, {"order": "Co opposed to Fe (spins opposed in all of the Co–Fe3 pairs at 3.85 Å, none of the Fe1–Fe2 pairs at 3.85 Å and none of the Fe2–Fe3 pairs at 3.85 Å)", "energy_meV_per_magnetic_atom": 59}, {"order": "spins opposed in all of the Co–Fe3 pairs at 3.85 Å, all of the Fe1–Fe2 pairs at 3.85 Å and all of the Fe2–Fe3 pairs at 3.85 Å", "energy_meV_per_magnetic_atom": 362}]}, "structure": {"cell": {"a": 7.693}, "sites": [["Sr", "8g", 0.2493, 0.2493, 0.2493], ["Co", "1a", 0, 0, 0], ["Fe", "1b", 0.5, 0.5, 0.5], ["Fe", "3c", 0, 0.5, 0.5], ["Fe", "3d", 0.5, 0, 0], ["O", "6e", 0.2518, 0, 0], ["O", "6f", 0.2498, 0.5, 0.5], ["O", "12h", 0.2498, 0.5, 0]], "relaxed_in": "r²SCAN+U (U = 2.3 eV on Co and 2.5 eV on Fe)", "starting_structure": "a calculated one from the Materials Project"}, "ground_state": {"method": "r²SCAN+U", "program": "dft", "energy_above_hull_meV_per_atom": 11}, "notes_on_the_results": {"notes": ["By their coarse meshes of k-points, the list's energies can be several meV off.", "The pairs that O bridges at over 140° are Co–O–Fe at 3.85 Å (180°); and Fe–O–Fe at 3.85 Å (180°).", "This is the lowest state found from 13 collinear starts. The list's distances and energies, per Co or Fe atom, are from rougher runs with fewer k-points, on the structure relaxed from parallel spins. With the two compared states relaxed and with the full k-points, the best other state lies 10.0 meV per Co or Fe atom higher. The list leaves out further states, from +82 up.", "The Co and Fe ions lie on a symmetry axis and, by a rough count from the net moment, may have their d level partly filled, and no run started from a Jahn–Teller distortion that alternates from ion to ion. So r²SCAN+U could have missed a gap that needs such a distortion, or an order of the orbitals or charges.", "The electrons with a U may settle in several states, and this is the lowest that a search found in this cell. The orbitals with a U have less symmetry than the starting structure, and the atoms were free to follow. A run that starts from free atoms' orbitals, with high parallel spins, ends instead in another metallic state. That lies 11 meV per atom above the lowest state that a search of the orbitals finds, with both on a starting guess that a learned potential had relaxed and DFT hadn't.", "It is a half-metal, with its gap in the minority spin. The polarisation's average reaches an edge of that gap, so the polarisation isn't a half-metal's 100% in the other spin, and the crystal may only be near one.", "The crystal comes out as a metal with its U, which suits insulators: a U favours moments, and an order of charges or orbitals that would open a gap can be missed."]}}